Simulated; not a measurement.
{"formula": "Li3Er2ScSe6", "space_group": "C2/m", "property": "refractive index and optical absorption", "method": {"name": "r²SCAN by independent particles, moved to HSE06's gap, without excitons, local fields, phonons or spin–orbit coupling", "program": "our DFT code", "known_error": "We have no test with 4f electrons held in the core, and in our tests on 54 other crystals with direct gaps over 1.2 eV, it missed the refractive index measured below the gap by 3% on average."}, "notes": ["The 4f electrons of Er are held in the core, so every transition from or to them is missing, and the real crystal can absorb light below these onsets.", "The onsets share the error of HSE06's gap. In our tests on six semiconductors with 4f electrons in the core, HSE06's gap was narrower than the measured one, mostly an edge of absorption, by 0.35 eV on average and by up to 0.6.", "Coordinates of k are in the reciprocal axes of the conventional cell.", "The remaining notes are on the crystal's structure and ground state.", "Er is calculated as trivalent, with its 4f electrons held in the core, so their moment and levels are left out. Its PAW file is pslibrary's, regenerated with an added f projector that was set by agreement with VASP.", "The gap in r²SCAN is typically 20 to 30% too narrow, by our tests."], "caution": "Some of these results are doubtful; see the notes after them.", "structure": {"cell": {"a": 6.872, "b": 11.905, "c": 6.844, "beta": 109.53}, "sites": [["Li", "2a", 0, 0, 0], ["Li", "4g", 0, 0.3358, 0], ["Er", "4h", 0, 0.1669, 0.5], ["Sc", "2d", 0, 0.5, 0.5], ["Se", "4i", 0.258, 0, 0.7454], ["Se", "8j", 0.2442, 0.3381, 0.7472]], "relaxed_in": "r²SCAN", "starting_structure": "a calculated one from the Alexandria database"}, "values": {"refractive_index_at_long_wavelengths": 2.51, "electronic_permittivity": 6.28, "refractive_index_at_589_nm": 2.7, "refractive_index_at_589_nm_by_polarisation": {"perpendicular to the ab plane": 2.57, "along b": 2.76, "along a": 2.76}, "birefringence_at_long_wavelengths": 0.128, "birefringence_at_589_nm": 0.186, "abbe_number": null, "onset_of_direct_absorption_at_1_per_μm_eV": 3.2, "onset_above_band_gap_eV": 0.9, "onset_of_direct_absorption_at_10_per_μm_eV": 3.34, "direct_absorption_at_589_nm_per_μm": 0, "efficiency_of_an_ideal_solar_cell_0.5_μm_thick_by_direct_absorption_percent": 2.1}, "ground_state": {"method": "r²SCAN", "program": "our DFT code", "energy_above_hull_meV_per_atom": 4, "magnetic_order_without_4f_moments": "none"}, "notes_on_the_results": {"notes": ["Every transition is moved up by 0.52 eV, which makes the least direct gap 2.88 eV, as in HSE06. The band gap in HSE06 is 2.30 eV, and without phonons nothing is absorbed between the two.", "The transition across r²SCAN's least direct gap, at a point near k = (0, 0.76, 0), is forbidden or nearly so: its Kane energy 2|p|²/m is under 0.01 eV. The first transition at that point whose mean Kane energy is 1 eV or more lies 0.81 eV higher.", "Direct absorption that is under 1 per μm, but can still matter in a thick piece, begins at the least direct gap of 2.88 eV.", "The polarisations' onsets lie close together: their spread, from where one reaches 1 per μm to where all do, is 0.05 eV.", "Up to 10 eV, the mean ε₂, smoothed by 0.1 eV, has peaks of 11 at 3.7 eV and 9.2 at 7.3 eV.", "The mean index rises by 0.1789 from 656 to 486 nm, for an Abbe number of 9.5, which doesn't count, since with phonons the crystal would absorb some of that light across its indirect gap.", "Sunlight (AM1.5G) offers 8.9 mA/cm² above the band gap of 2.30 eV, of which a film 500 nm thick on a mirror, with no reflection at its front, absorbs 1.2 by direct transitions. With only the radiative loss of a perfect absorber with that gap, a film's efficiency would be 2.1%. With so indirect a gap a real film also absorbs with a phonon's help, as silicon does, and could be far more efficient."]}, "run_times": {"this_property": ["Our DFT code, HSE06 single point with band energies (12 atoms, 36 k-points, bands at 5 k-points): 2.2 min on 16 vCPUs (Intel Xeon).", "Our DFT code, r²SCAN single point with independent-particle optics (12 atoms, 4×4×4 k-mesh, 134 bands, k·p interpolation between the k-points): 2.9 min on 4 vCPUs (Intel Xeon).", "Our DFT code, r²SCAN single point with independent-particle optics (12 atoms, 4×4×4 k-mesh, 1 k-point for the optics, 36 empty bands): 55 s on 4 vCPUs (Intel Xeon).", "Together these used 50 vCPU-minutes."]}}